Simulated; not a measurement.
{"formula": "SiAsSe3", "space_group": "R-3", "property": "vacancy", "of": {"defect": "As vacancy", "charge": 0}, "method": {"name": "r²SCAN+rVV10 supercell, relaxed in a fixed cell", "program": "dft", "known_error": "In 25 pure metals the vacancy's energy was 0.3 eV from the measured one on average and up to 1.1 eV off, and five vacancies other than O's in compounds with a gap were 0.2 to 1.1 eV too low; no alloy or metallic compound was checked, and of magnetic compounds only two oxides, whose O vacancies were 0.3 and 0.9 eV too high."}, "notes": ["It is in a supercell of 70 atoms that repeats every 12.2 Å.", "This functional tends to spread holes that may really be localised, with a distortion and a deep level, and no starting structure was made to localise a single one.", "Only the neutral defect was calculated, though in a crystal with a gap a charged one may cost less.", "The remaining notes are on the crystal's structure and ground state.", "The gap in r²SCAN+rVV10 is typically 20 to 30% too narrow, by our tests."], "caution": "Some of these results are doubtful; see the notes after them.", "structure": {"cell": {"a": 6.425, "c": 21.658}, "sites": [["As", "6c", 0, 0, 0.1943], ["Si", "6c", 0, 0, 0.447], ["Se", "18f", -0.0115, 0.3287, 0.5893]], "relaxed_in": "r²SCAN+rVV10", "starting_structure": "a guess, made by putting other elements into a known structure and scaling its cell"}, "values": {"formation_energy_with_its_atom_put_in_its_element_eV": 1.5, "the_same_with_no_atom_moved_eV": 2.48, "element_as": "grey As (space group R-3m)", "change_of_net_moment_muB": null}, "ground_state": {"method": "r²SCAN+rVV10", "program": "dft", "energy_above_hull_meV_per_atom": 66, "magnetic_order": "none"}, "notes_on_the_results": {"notes": ["Relaxing moves the nearest atoms: 3 Se by 0.12 Å inwards. The distances that shorten by 0.4 Å or more, to under 3.6 Å, are 3 As–Se from 3.35 to 2.65 Å.", "It has no moment in this cell, where both spins share an odd number of electrons equally, though a lone vacancy would have at least one unpaired. The crystal's gap in r²SCAN+rVV10 is 1.37 eV, and the vacancy leaves 3.0 holes in the valence band or near it. Electrons or holes crowd the band of so small a cell, and an estimate of that, 0.51 eV, has been taken off the energy. Even so, the vacancy's energy can lie 0.5 eV from a lone one's.", "A learned potential (PET-OMat) gave DFT its first guess, and found no other low minimum by pushing the atoms around this vacancy. From the undistorted crystal, DFT reached the same energy. Two further starting structures for DFT had a new bond between two of the vacancy's anions, or one anion moved into the empty site. Those gave no clearly lower form. Also relaxed: the same site from a starting structure with an anion in the empty site, 0.87 eV higher (its largest move is Se's 2.50 Å and its shortest new contact is Se–Se at 2.36 Å).", "The crystal lies above a mixture that has elemental As, so As's chemical potential in it may be above the element's, which would raise the energy by as much.", "The remaining notes are on the crystal's structure and ground state.", "The crystal's relaxation moved far from the starting structure."]}, "run_times": {"this_property": ["The learned potential PET-OMat, relaxations of a supercell with a vacancy (69 atoms, 1 defect position): 65 s on 16 vCPUs (AMD EPYC).", "r²SCAN+rVV10 relaxation in a fixed cell, 6 runs (4 k-points): from 35 s (69 atoms, 7 steps) to 84 s (69 atoms, spin-polarised, 5 steps) on 16 vCPUs (AMD EPYC), summing to 5.6 min.", "r²SCAN+rVV10 single point, 10 runs (69 atoms): from 18 s (4 k-points) to 54 s (4 k-points, spin-polarised) on 16 vCPUs (AMD EPYC), summing to 6.6 min.", "r²SCAN+rVV10 single point, 2 runs (10 atoms): 7 s (28 k-points) and 14 s (189 k-points) on 4 vCPUs (AMD EPYC).", "Together these used 3.6 vCPU-hours.", "Its runs, timed or not, include those on the perfect crystal, but not any shared ones behind its element's energy."]}}